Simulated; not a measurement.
{"formula": "LiPbPuBr6", "space_group": "P-31c", "property": "relaxed structure and formation energy", "method": {"name": "r²SCAN+rVV10", "program": "dft", "known_error": "On compounds of Pa to Cm in our tests, with or without rVV10, it missed over 50 measured formation enthalpies by 0.07 to 0.08 eV per atom and 147 volumes by 2.2% on average."}, "notes": ["A learned potential took the relaxation's first steps, and DFT finished it. No distortion of lower symmetry was looked for, except any that an order of spins or orbitals brings, so the crystal may be unstable against one.", "The values with spin–orbit coupling rest on a further run, with no atom moved and the spins started along c. All the others leave it out. With Pa to Cm we haven't tested the coupling's effect on the formation energy against measurement, and it can differ much between functionals and between programs.", "The hull is built from a list of measured and predicted phases of these elements, in the same method. Most of those were relaxed by a learned potential and then loosely by DFT, which in a few left the potential's cell as it was.", "In our tests the cohesive energies of Th to Cm missed by up to 1 eV per atom.", "Without spin–orbit coupling, which lowers free atoms of Tl, Pb, Bi and Po, the cohesive energy is too high.", "The density takes Pu's mass number as 244.", "The formation energy is relative to bcc Li, fcc Pb, distorted δ-Pu (not its usual form, antiferromagnetic in r²SCAN+rVV10, unlike the real metal) and solid Br₂.", "Our list of phases has no other structure of this formula, so none was compared.", "A partly filled 5f shell has several states in r²SCAN, and a calculation can end in one that is up to 0.1 eV per atom above the lowest, with another gap and another ranking of the magnetic orders.", "The moments on plutonium are the spins alone, without the orbital moment, which opposes the spin and is usually as large or larger. The real moments on plutonium, and their order, may be quite different, or they may vanish. With five 5f electrons plutonium's real moment is about 1 μB at most, and with six it is zero, so a larger spin here doesn't mean a larger real moment.", "Plutonium has no stable isotope, so this crystal is radioactive.", "With spin–orbit coupling a gap in r²SCAN+rVV10 is usually too narrow, so it needn't be nearer the real one than the gap without.", "r²SCAN+rVV10 can choose the wrong magnetic order, or give one to a crystal that really has none."], "caution": "Some of these results are doubtful; see the notes after them.", "values": {"formation_energy_eV_per_atom": -1.561, "energy_above_hull_meV_per_atom": 37, "cohesive_energy_eV_per_atom": 3.49, "band_gap_eV": 1.06, "gap_is_direct": true, "least_direct_gap_eV": 1.06, "density_g_per_cm3": 5.44, "volume_Å3_per_atom": 31.81, "magnetic_order": "ferromagnetic", "kind_of_order_is_decided_in_this_method": false, "net_moment_μB_per_formula_unit": 5.0, "formation_energy_with_spin_orbit_eV_per_atom": -1.515, "band_gap_with_spin_orbit_eV": 0.88, "dimensions_of_bonding": 3, "is_polar": false, "nearest_neighbours_Å": {"Li–Br": 2.73, "Pu–Br": 2.87, "Pb–Br": 3.02}, "neighbours": {"Li": "6 Br at 2.73 Å [LiBr₆ octahedron]", "Pb": "6 Br at 3.02 Å [PbBr₆ octahedron]", "Pu": "6 Br at 2.87 Å [PuBr₆ octahedron, angles 83 to 93°]", "Br": "1 Li at 2.73 Å, 1 Pu at 2.87 Å and 1 Pb at 3.02 Å"}, "lowest_mixture_of_other_formulas": [{"formula": "PuBr3", "space_group": "C2/m", "share_of_atoms": 0.444, "formation_energy_eV_per_atom": -1.936, "structure_is_from": "the Materials Project"}, {"formula": "PbBr2", "space_group": "Pnma", "share_of_atoms": 0.333, "formation_energy_eV_per_atom": -1.055, "structure_is_from": "the Materials Project"}, {"formula": "LiBr", "space_group": "Fm-3m", "share_of_atoms": 0.222, "formation_energy_eV_per_atom": -1.736, "structure_is_from": "the Materials Project"}], "energy_above_that_mixture_meV_per_atom": 37}, "structure": {"cell": {"a": 7.131, "c": 13.001}, "sites": [["Li", "2c", "1/3", "2/3", 0.25], ["Pb", "2b", 0, 0, 0], ["Pu", "2d", "2/3", "1/3", 0.25], ["Br", "12i", 0.0153, 0.3609, 0.1281]], "relaxed_in": "r²SCAN+rVV10", "before_relaxation": {"source": "a calculated one from the Alexandria database", "space_group": "P-31c", "cell": {"a": 7.23, "c": 13.235}, "sites": [["Li", "2c", "1/3", "2/3", 0.25], ["Pb", "2b", 0, 0, 0], ["Pu", "2d", "2/3", "1/3", 0.25], ["Br", "12i", 0.0111, 0.3573, 0.1304]]}}, "notes_on_the_results": {"notes": ["Through its 6 Br, Li shares edges with 3 Pu, and corners with 6 Pb. Through its 6 Br, Pb shares corners with 6 Li and 6 Pu. Through its 6 Br, Pu shares edges with 3 Li, and corners with 6 Pb.", "The magnetic order is undecided, since the lowest states are too close to rank with confidence. The spins lie 7.1 Å or more apart and hardly couple, so they would be paramagnetic at all but the lowest temperatures.", "A distortion to a lower symmetry strains the crystal by up to 0.5%, which is averaged out in the structure that is given.", "The band gap is direct, at M. Both edges of the gap belong to the majority spin. The valence bands are as high at L, to within 0.01 eV. r²SCAN puts the filled 5f levels of plutonium too high and the empty ones too low, so the real gap may be much wider than r²SCAN's, as it was by 1.5 to 2 eV in our tests of three dioxides.", "Spin–orbit coupling changes the gap by at most a third, and on average narrows the direct gaps by under a third of the least one, so the bands are taken not to be inverted by it."]}, "run_times": {"relaxation_and_ground_state": ["The learned potential PET-OMat, first guess at the structure, which DFT may not use (18 atoms): 11 s on 4 vCPUs (Intel Xeon).", "r²SCAN+rVV10 single point, 21 runs (spin-polarised): from 15 s (18 atoms, 48 k-points, light settings) to 7.0 min (36 atoms, 48 k-points) on 16 vCPUs, summing to 36 min.", "r²SCAN+rVV10 single point (18 atoms, 32 k-points, spin-polarised, light settings): 94 s on 4 vCPUs (Intel Xeon).", "r²SCAN+rVV10 relaxation, 3 runs (spin-polarised): from 2.1 min (18 atoms, 16 k-points, 9 steps) to 4.5 min (36 atoms, 12 k-points, 5 steps) on 16 vCPUs, summing to 10 min.", "r²SCAN+rVV10 single point with band energies, 3 runs (18 atoms, spin-polarised): from 92 s (12 k-points, bands at 14 k-points) to 3.6 min (75 k-points, bands at 57 k-points) on 16 vCPUs (Intel Xeon), summing to 8.3 min.", "r²SCAN+rVV10+SOC single point with band energies, 2 runs (18 atoms, 12 k-points): 8.6 min (bands at 14 k-points) and 28 min (with a search for the band edges over many further k-points) on 16 vCPUs (Intel Xeon).", "Together these used 24 vCPU-hours."]}}